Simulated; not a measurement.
{"formula": "Tl2Hg2PaI6", "space_group": "C2/m", "property": "effective masses", "method": {"name": "r²SCAN+rVV10 without spin–orbit coupling or phonons, as the bare bands' conductivity masses, averaged over each edge's carriers at 300 K", "program": "The DFT code and BoltzTraP2 26.3.1"}, "notes": ["A carrier's mass is the harmonic mean over directions.", "The distance to the next band is the least at one k-point, among the states within 0.1 eV of the edge.", "The moments are held in their order, which a real crystal may have lost at 300 K. Another order, even of nearly the same energy, can halve or double a heavy mass.", "Values are capped at 50 mₑ. A heavier mass is only rough, and the interpolation's noise can make it far too light.", "In reality an actinide's 5f bands are much changed by spin–orbit coupling and by correlation, which are left out, so the figures for any edge that is made of them are only a rough guide.", "The remaining notes are on the crystal's structure and ground state.", "Few compounds of Pa have been made, so a missing competing phase is likelier than usual.", "A partly filled 5f shell has several states in r²SCAN, and a calculation can end in one that is up to 0.1 eV per atom above the lowest, with another gap and another ranking of the magnetic orders.", "r²SCAN puts the filled 5f levels of protactinium too high and the empty ones too low, so the real gap may be much wider than r²SCAN's, as it was by 1.5 to 2 eV in our tests of three dioxides.", "With spin–orbit coupling a gap in r²SCAN+rVV10 is usually too narrow, so it needn't be nearer the real one than the gap without.", "r²SCAN+rVV10 can choose the wrong magnetic order, or give one to a crystal that really has none."], "caution": "Some of these results are doubtful; see the notes after them.", "values": {"electron_mass_mₑ": 23, "electron_masses_by_direction_mₑ": {"at 5° from [101]": 11, "at 5° from [10−1]": 40, "along b": "over 50"}, "electron_density_of_states_mass_mₑ": 13, "effective_density_of_conduction_states_at_300_K_per_cm3": 1.2e+21, "distance_to_the_next_conduction_band_of_its_spin_eV": 0.0, "hole_mass_mₑ": "over 50", "hole_masses_by_direction_mₑ": {"at 7° from the normal to the bc plane": "over 50", "at 7° from c": "over 50", "along b": "over 50"}, "hole_density_of_states_mass_mₑ": 18, "effective_density_of_valence_states_at_300_K_per_cm3": 1.9e+21, "distance_to_the_next_valence_band_of_its_spin_eV": 0.78}, "structure": {"cell": {"a": 7.621, "b": 16.087, "c": 8.854, "beta": 119.65}, "sites": [["Tl", "4g", 0, 0.321, 0], ["Hg", "4h", 0, 0.1777, 0.5], ["Pa", "2a", 0, 0, 0], ["I", "4i", 0.2183, 0, 0.7914], ["I", "8j", 0.2728, 0.1349, 0.2407]], "relaxed_in": "r²SCAN+rVV10", "starting_structure": "a calculated one from the Alexandria database"}, "ground_state": {"method": "r²SCAN+rVV10", "program": "dft", "energy_above_hull_meV_per_atom": 103, "magnetic_order": "antiferromagnetic", "kind_of_order_is_decided_in_this_method": false}, "notes_on_the_results": {"notes": ["Electrons: 10.7 mₑ at 5° from [101], 39.7 at 5° from [10−1] and 95 along b, with a harmonic mean of 23.3. Their density-of-states mass, with all bands and valleys, is 13.4 mₑ. At the edge's own wavevector, the next band of its spin lies 0.03 eV higher. Among the states within 0.1 eV of the edge, that vertical distance falls to zero.", "Holes: 1800 mₑ at 7° from the normal to the bc plane, 3200 at 7° from c and over 100000 along b, with a harmonic mean of 3400. Their density-of-states mass, with all bands and valleys, is 18.1 mₑ. At the edge's own wavevector, the next band of its spin lies 0.86 eV lower. Among the states within 0.1 eV of the edge, that vertical distance falls to about 0.78 eV.", "The gap of these bands, 1.14 eV, is well under HSE06's, 2.64, so their edges may be other states than the real ones, or have other shapes.", "The magnetic cell is twice as large as the crystal's primitive cell. That folds the bands, so the next band can be the same one, brought from another wavevector.", "The interpolation failed our checks on a uniform k-mesh of 60 points, so these masses are from one of 168, with any finer points near the band edges.", "The remaining notes are on the crystal's structure and ground state.", "The crystal's relaxation moved far from the starting structure.", "The crystal's strongest bonds, judged by their lengths, formed layers before its relaxation, and now form a three-dimensional network.", "The ground state's moments on protactinium are the spins alone, without the orbital moments that spin–orbit coupling brings. The real moments on protactinium, and their order, may be quite different, or they may vanish.", "The magnetic order is undecided, since the lowest states are too close to rank with confidence. The spins lie 7.6 Å or more apart and hardly couple, so they would be paramagnetic at all but the lowest temperatures.", "The ground state's band edges weren't searched for again with spin–orbit coupling, so its gap with that may be too wide."], "on_the_method": {"known_error": "We have no test on magnets or on bands as narrow as its electrons' and holes', whose masses depend strongly on the functional, and whose real carriers often hop as small polarons."}}, "run_times": {"this_property": ["r²SCAN+rVV10 single point with band energies, 11 runs (22 atoms, 48 k-points, spin-polarised): from 49 s (bands at 1 k-point) to 8.5 min (bands at 320 k-points) on 16 vCPUs, summing to 47 min.", "BoltzTraP2, band interpolation and Boltzmann transport, 2 runs (22 atoms, 14 bands): 4 s (82 irreducible k-points) and 6 s (423 irreducible k-points) on 4 vCPUs (AMD EPYC).", "Together these used 13 vCPU-hours."]}}